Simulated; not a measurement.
{"formula": "Cs2RuCl5F", "space_group": "I4mm", "property": "magnetic ground state among collinear orders", "method": {"name": "r²SCAN+rVV10", "program": "dft", "known_error": "On insulators without a U in our tests, it told rightly whether a magnet has a net moment or is an antiferromagnet in 124 of 135, missed measured ordered moments by 0.4 μB on average, and gave an order to 9 of 22 that really have none. Its competing phases and elements may have used any of our builds. Put on one zero, their energies agreed within 0.13 meV per atom in nine of ten, but about one magnetic run in fifty ended in another state."}, "notes": ["The moments are spins alone, and a site's is that within a sphere whose radius is about 0.4 of its atom's shortest bond. That holds only a third to three quarters of a 4d or 5d ion's spin.", "A label such as Cl1 counts that element's sites, in the structure's order.", "Without a U, the gap in r²SCAN+rVV10 of a compound with moments on an open d shell can be several times too narrow."], "caution": "Some of these results are doubtful; see the notes after them.", "values": {"magnetic_order": "antiferromagnetic", "kind_of_order_is_decided_in_this_method": true, "net_moment_μB_per_formula_unit": 0.0, "site_moments_μB": {"Ru": [1.11, -1.11], "Cl1": [0.08, -0.08], "F": [0.12, -0.12]}, "list_of_orders": [{"order": "the ground state's order (spins opposed in all of the Ru–Ru pairs at 7.08 Å and none at 7.15 Å)", "energy_meV_per_magnetic_atom": -2.8}, {"order": "spins opposed in half of the Ru–Ru pairs at 7.08 Å and all at 7.15 Å", "energy_meV_per_magnetic_atom": -2.0}, {"order": "spins opposed in half of the Ru–Ru pairs at 7.08 Å and half at 7.15 Å", "energy_meV_per_magnetic_atom": -1.7}, {"order": "parallel spins", "energy_meV_per_magnetic_atom": 0}]}, "structure": {"cell": {"a": 7.147, "c": 9.915}, "sites": [["Cs", "4b", 0, 0.5, 0], ["Ru", "2a", 0, 0, 0.2475], ["Cl", "2a", 0, 0, 0.0156], ["Cl", "8c", 0.233, 0.233, 0.2509], ["F", "2a", 0, 0, 0.4393]], "relaxed_in": "r²SCAN+rVV10", "starting_structure": "a calculated one from the Alexandria database"}, "ground_state": {"method": "r²SCAN+rVV10", "program": "dft", "energy_above_hull_meV_per_atom": 11}, "notes_on_the_results": {"notes": ["By their coarse meshes of k-points, the list's energies can be several meV off.", "Spins are opposed in all of the Ru–Ru pairs at 7.08 Å and in none at 7.15 Å. The spins form alternating (001) layers, 5.0 Å apart. With its spins parallel, the net moment is 2.00 μB per formula unit, which counts the spin outside the spheres too.", "This is the lowest state found from five collinear starts. The list's distances and energies, per Ru, are from rougher runs with fewer k-points, on the structure relaxed from parallel spins. With the full k-points, and relaxed only where that promised a gain, this state lies 2.8 meV per Ru below parallel spins. Relaxing this order promised next to no gain, so its structure is the one to which the parallel start relaxed. The list leaves out the state without moments, which lies at +867.", "The ground state leaves out spin–orbit coupling, which is strong on Ru, and can change or remove the moments, and with them the order and any gap."]}}